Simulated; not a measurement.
{"fragment": "CH3CH", "formula": "C2H4", "face": "NiSi₂(111)", "about": "Part of a network of reactions for the thermal atomic layer deposition of NiSi2 on itself. The slab was cut from the crystal at rev-vdW-DF2's lattice (a = 5.437 Å), and is 10.9 Å thick, with its lowest 50% of atoms held and Si outermost. In rev-vdW-DF2 it had the lowest surface energy of 18 endings of 9 low-index faces that aren't polar, each in its smallest cell, at chemical potentials midway between those of the film's equilibria with its two neighbouring solids. In rev-vdW-DF2's tests of this slab with Cl, CO and an adatom, a finer k-mesh than the energies' moved an energy of adsorption by up to 0.02 eV (2.5%), a wider cell (where the site was the same) by 0.009 eV (1.1%), and more held layers by 0.01 eV (1.2%), where the percentages are of those energies' mean size.", "method": "Plane-wave PAW DFT. rev-vdW-DF2 made the structures and vibrations, from starts that learned potentials proposed, and r²SCAN+rVV10, optB88-vdW and RPBE are single points on those structures. optB88-vdW is close kin to rev-vdW-DF2, so their agreement shows little, and RPBE has no dispersion, so it binds large fragments too weakly. A star marks what is adsorbed. Each fragment is alone in its cell on a clean face, where a film that grows is crowded and rough. Energies are electronic, with no zero-point energy unless they say so. The slab is Ni36Si72, with its lowest 54 atoms held, in a cell of 1.15 nm² by 27.5 Å, with a dipole correction. Its k-mesh is 2×2 shifted for structures and 3×3 shifted for energies, which are extrapolated from a Gaussian smearing of 0.2 eV. Each energy had a search for lower electronic states. rev-vdW-DF2's also tested for a magnet, and the other methods have spin only where it found one. Free molecules and solids were relaxed in rev-vdW-DF2 too, in cells and meshes of their own, and each method has one cutoff for them and the slab. Atoms count as bonded within 1.22 times the sum of their covalent radii plus 0.1 Å, and hollows of different stacking aren't told apart. Wavenumbers are with the slab held still, so by the reduced mass the stretch of a bond to one of its atoms is too low, by up to about half where that atom is much the lighter.", "search": "The learned potential PET-MAD relaxed 40 starts, which were made by docking it at random sites. It then tried 16 changes to the lowest. Another learned potential relaxed 96 more starts. DFT relaxed 2 of the proposed structures.", "known_errors": ["Against 9 binding energies of H, O and small molecules on Ru, Rh and Ir, derived from measurements, the mean absolute error was 0.33 eV (29% of the mean size) in rev-vdW-DF2, 0.49 (43%) in r²SCAN+rVV10, 0.33 (29%) in optB88-vdW and 0.29 (25%) in RPBE. In rev-vdW-DF2, all of them were too strong. RPBE's error is mostly that of NH₃ and two alkanes, which it binds too weakly or not at all. In rev-vdW-DF2, 7 differences between them of over 0.2 eV (0.61 on average) were 25% off, and 100% had the right sign. So rev-vdW-DF2 missed our pass mark (0.2 eV and 25%, with differences under 50% off and 85% right in sign). Trends between faces are barely tested. No measured case had a halogen, a precursor or a large ligand, or was on Mo or a compound.", "A random 75 early fragments were searched again, about three times as hard and from another seed. In rev-vdW-DF2 that found a state over 0.1 eV lower (3% of a mean formation energy) in 6 of them, by at most 0.8 eV. The larger ones among them had had about 50 to 65 starts on PET-MAD, where later ones have 112."], "formation_energy_eV": {"reaction": "2 CH4(g) → CH3CH* + 2 H2(g)", "rev-vdW-DF2": 1.68, "r²SCAN+rVV10": 1.83, "optB88-vdW": 1.65, "RPBE": 2.36, "range": "0.71 eV, 38% of their mean size (0.18 eV without RPBE)", "signs": "agree"}, "in_rev-vdW-DF2": {"bonded": "C to 1 Ni and 1 Si", "bonds_to_the_slab_Å": {"C1–Si(s)": [1.83], "C1–Ni(s)": [2.17]}, "own_bonds_Å": {"C1–H2": 1.1, "C1–C3": 1.51, "C3–H4": 1.1, "C3–H5": 1.1, "C3–H6": 1.1}, "bader_charge_e": -0.82, "bader_charges_e": {"C1": -0.89, "H2": 0.02, "C3": 0.04, "H4": 0.01, "H5": 0.01, "H6": -0.0}, "work_function_eV": {"clean": 4.74, "with_it": 4.54}, "d_band_centre_of_the_bonded_atoms_when_clean_eV": -2.67, "largest_move_of_a_slab_atom_Å": 0.15, "wavenumbers_cm-1": "92 158 239 266 326 554 802 943 986 1060 1237 1350 1419 1429 2910 2947 2961 2982", "structure_Å": "C1 0.00 0.00 1.32; H2 -1.04 -0.11 1.68; C3 1.02 -0.25 2.41; H4 0.84 0.43 3.26; H5 0.97 -1.28 2.80; H6 2.05 -0.07 2.07; Ni(s) 0.15 -1.03 -0.58; Si(s) 0.13 1.30 0.05"}, "run_times": ["a search for a fragment's poses with the learned potential PET-MAD (114 atoms): 366 s on 16 vCPUs (AMD EPYC).", "relaxations with a learned potential, and not DFT (114 atoms): 10 s on one shared H100.", "rev-vdW-DF2 relaxation of a slab, 3 runs (108 to 114 atoms): 33 to 179 s each on 16 vCPUs (AMD EPYC).", "rev-vdW-DF2 single point on a slab, with a search for lower electronic states, 3 runs (108 to 114 atoms): 26 to 435 s each on 16 vCPUs (AMD EPYC).", "r²SCAN+rVV10 single point on a slab, with a search for lower electronic states, 2 runs (108 to 114 atoms): 128 to 258 s each on 16 vCPUs (AMD EPYC).", "optB88-vdW single point on a slab, with a search for lower electronic states, 2 runs (108 to 114 atoms): 47 to 91 s each on 16 vCPUs (AMD EPYC).", "RPBE single point on a slab, with a search for lower electronic states, 2 runs (108 to 114 atoms): 45 to 54 s each on 16 vCPUs (AMD EPYC, Intel Xeon).", "rev-vdW-DF2 force constants of an adsorbate by finite differences in the DFT code (114 atoms): 607 s on 16 vCPUs (AMD EPYC)."]}